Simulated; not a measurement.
{"formula": "BaGaBi", "space_group": "P3m1", "property": "refractive index and optical absorption", "method": {"name": "r²SCAN+rVV10 by independent particles, moved to HSE06's gap, without excitons, local fields, phonons or spin–orbit coupling", "program": "dft", "known_error": "In our test on PbTe, whose gap spin–orbit coupling nearly closes, this method falsely made it a solar cell of 28% efficiency."}, "notes": ["Coordinates of k are in the reciprocal axes of the conventional cell.", "The remaining notes are on the crystal's structure and ground state.", "Without spin–orbit coupling, the gap in r²SCAN+rVV10 of a compound of Pb, Bi or Po can be far wider than the real one, as it is in PbTe and Bi₂Te₃.", "With spin–orbit coupling a gap in r²SCAN+rVV10 is usually too narrow, so it needn't be nearer the real one than the gap without."], "caution": "Some of these results are doubtful; see the notes after them.", "structure": {"cell": {"a": 4.673, "c": 5.29}, "sites": [["Ba", "1a", 0, 0, 0], ["Ga", "1b", "1/3", "2/3", 0.3515], ["Bi", "1c", "2/3", "1/3", 0.558]], "relaxed_in": "r²SCAN+rVV10", "starting_structure": "a calculated one from the Alexandria database"}, "values": {"refractive_index_at_long_wavelengths": 4.87, "electronic_permittivity": 23.7, "refractive_index_at_589_nm": 4.09, "refractive_index_at_589_nm_by_polarisation": {"across c": 4.07, "along c": 4.13}, "birefringence_at_long_wavelengths": 1.289, "birefringence_at_589_nm": 0.064, "abbe_number": null, "onset_of_direct_absorption_at_1_per_μm_eV": 0.73, "onset_above_band_gap_eV": 0.32, "onset_of_direct_absorption_at_10_per_μm_eV": 0.74, "direct_absorption_at_589_nm_per_μm": 54, "efficiency_of_an_ideal_solar_cell_0.5_μm_thick_by_direct_absorption_percent": 8.8}, "ground_state": {"method": "r²SCAN+rVV10", "program": "dft", "energy_above_hull_meV_per_atom": 59, "magnetic_order": "none"}, "notes_on_the_results": {"notes": ["Spin–orbit coupling takes much of HSE06's gap, so this spectrum, which lacks it, may be far from the real one.", "Every transition is moved up by 0.10 eV, which makes the least direct gap 0.73 eV, as in HSE06. The band gap in HSE06 is 0.41 eV, and without phonons nothing is absorbed between the two.", "The transition across r²SCAN+rVV10's least direct gap, at a point near k = (0.08, 0.06, 0.45), is allowed: its Kane energy 2|p|²/m is 3.51 eV, as a mean over polarisations (5.0 across c and 0.58 along c).", "Up to 8 eV, the mean ε₂, smoothed by 0.1 eV, has peaks of 22 at 0.9 eV, 21 at 2.1 eV and 19 at 3.0 eV.", "Light of 589 nm lies above the direct gap, so the index there is the real part of a complex one, which we haven't tested and which can change fast with the wavelength. The mean index doesn't rise from 656 nm to 486, where it is 4.54 and 3.45, so it has no Abbe number.", "Sunlight (AM1.5G) offers 66.9 mA/cm² above the band gap of 0.41 eV, of which a film 500 nm thick on a mirror, with no reflection at its front, absorbs 59.0 by direct transitions. With only the radiative loss of a perfect absorber with that gap, a film's efficiency would be 8.8%.", "Spin–orbit coupling, which is left out, narrows the least direct gap by 0.45 eV, and may move the onsets by as much. A solar cell's efficiency could be far from this one.", "Spin–orbit coupling may invert these bands, which would make this spectrum's edge false.", "The onsets share the error of HSE06's gap. In our tests on 27 semiconductors to which it gave under 1 eV, HSE06 missed the measured gap by 0.2 eV on average."]}, "run_times": {"this_property": ["HSE06 single point with band energies (3 atoms, 144 k-points, bands at 7 k-points): 18 s on 16 vCPUs (AMD EPYC).", "r²SCAN+rVV10 single point with independent-particle optics (3 atoms, 448 k-points, 42 bands, k·p interpolation between the k-points): 24 s on 4 vCPUs (AMD EPYC).", "r²SCAN+rVV10 single point with independent-particle optics (3 atoms, 448 k-points, 1 k-point for the optics, 11 empty bands): 14 s on 4 vCPUs (AMD EPYC).", "Together these used 7.3 vCPU-minutes."]}}